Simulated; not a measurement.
{"fragment": "Hf(N(CH3)2)(NH)", "formula": "HfC2H7N2", "face": "HfN(100)", "about": "Part of a network of reactions for the thermal atomic layer deposition of HfN on itself. The slab was cut from the crystal at rev-vdW-DF2's lattice (a = 4.529 Å), and is 6.9 Å thick, with its lowest 50% of atoms held and Hf and N outermost. In rev-vdW-DF2 it had the lowest surface energy of 6 endings with the film's own formula, of 6 low-index faces that aren't polar, each in its smallest cell. In rev-vdW-DF2's tests of this slab with Cl, CO and an adatom, a finer k-mesh than the energies' moved an energy of adsorption by up to 0.02 eV (1.1%), a wider cell (where the site was the same) by 0.01 eV (0.6%), and more held layers by 0.07 eV (3.0%), where the percentages are of those energies' mean size. Its low work function can bring the program's warning of density in the vacuum, but 7.5 Å more vacuum moved the energies of NH₃, NH₂ and Br by at most 0.001 eV (0.1% of their binding). Vibrations are taken on a rigid slab, so by the reduced mass the stretch of a bond to one of its N, other than H's, can be a quarter or more too low.", "method": "Plane-wave PAW DFT. rev-vdW-DF2 made the structures and vibrations, from starts that learned potentials proposed, and r²SCAN+rVV10, optB88-vdW and RPBE are single points on those structures. optB88-vdW is close kin to rev-vdW-DF2, so their agreement shows little, and RPBE has no dispersion, so it binds large fragments too weakly. A star marks what is adsorbed. Each fragment is alone in its cell on a clean face, where a film that grows is crowded and rough. Energies are electronic, with no zero-point energy unless they say so. The slab is Hf40N40, with its lowest 40 atoms held, in a cell of 1.03 nm² by 25 Å, with a dipole correction. Its k-mesh is 2×2 shifted for structures and 3×3 for energies, which are extrapolated from a Gaussian smearing of 0.2 eV. Each energy had a search for lower electronic states. rev-vdW-DF2's also tested for a magnet, and the other methods have spin only where it found one. Free molecules and solids were relaxed in rev-vdW-DF2 too, in cells and meshes of their own, and each method has one cutoff for them and the slab. Atoms count as bonded within 1.22 times the sum of their covalent radii plus 0.1 Å, and hollows of different stacking aren't told apart. Wavenumbers are with the slab held still, so by the reduced mass the stretch of a bond to one of its atoms is too low, by up to about half where that atom is much the lighter.", "search": "The learned potential PET-MAD relaxed 112 starts, which were made by docking it at random sites. It then tried 96 changes to the lowest. Another learned potential relaxed 144 more starts. DFT relaxed 3 of the proposed structures.", "known_errors": ["Against 9 binding energies of H, O and small molecules on Ru, Rh and Ir, derived from measurements, the mean absolute error was 0.33 eV (29% of the mean size) in rev-vdW-DF2, 0.49 (43%) in r²SCAN+rVV10, 0.33 (29%) in optB88-vdW and 0.29 (25%) in RPBE. In rev-vdW-DF2, all of them were too strong. RPBE's error is mostly that of NH₃ and two alkanes, which it binds too weakly or not at all. In rev-vdW-DF2, 7 differences between them of over 0.2 eV (0.61 on average) were 25% off, and 100% had the right sign. So rev-vdW-DF2 missed our pass mark (0.2 eV and 25%, with differences under 50% off and 85% right in sign). Trends between faces are barely tested. No measured case had a halogen, a precursor or a large ligand, or was on Mo or a compound.", "In all 26 whole reactions that were checked against tabulated enthalpies (of metal halides, carbonyls and RuO₄), all four methods put the way from the gaseous precursor to the film too far uphill, by a mean 1.6 to 1.9 eV a molecule (47% to 57% of the mean size). Their spread doesn't show this error, and how it's shared among the steps is unknown.", "A random 75 early fragments were searched again, about three times as hard and from another seed. In rev-vdW-DF2 that found a state over 0.1 eV lower (3% of a mean formation energy) in 6 of them, by at most 0.8 eV. The larger ones among them had had about 50 to 65 starts on PET-MAD, where later ones have 112."], "formation_energy_eV": {"reaction": "Hf(solid) + 2 CH4(g) + 2 NH3(g) → Hf(N(CH3)2)(NH)* + 3.5 H2(g)", "rev-vdW-DF2": -0.46, "r²SCAN+rVV10": -0.6, "optB88-vdW": -0.82, "RPBE": 1.2, "range": "2.02 eV, 262% of their mean size (0.36 eV without RPBE)", "signs": "differ, but only by RPBE's"}, "in_rev-vdW-DF2": {"bonded": "Hf to 4 Hf and 1 N; N to 1 Hf (×2)", "bonds_to_the_slab_Å": {"Hf1–N(s)": [2.06], "Hf1–Hf(s)": [3.06, 3.1, 3.15, 3.16], "N6–Hf(s)": [2.39], "N11–Hf(s)": [2.15]}, "own_bonds_Å": {"Hf1–N6": 2.27, "C2–N6": 1.47, "N6–C7": 1.47, "Hf1–N11": 2.0}, "bader_charge_e": -0.6, "bader_charges_e": {"Hf1": 1.3, "C2": 0.3, "N6": -1.23, "C7": 0.3, "N11": -1.49}, "work_function_eV": {"clean": 2.87, "with_it": 2.95}, "d_band_centre_of_the_bonded_atoms_when_clean_eV": 1.44, "largest_move_of_a_slab_atom_Å": 0.26, "wavenumbers_cm-1": "62 85 91 111 145 147 168 223 243 262 280 359 406 452 471 585 631 893 1026 1062 1101 1111 1199 1365 1390 1410 1423 1438 1449 2761 2767 2882 2886 2982 2988 3427", "poses_and_their_eV_above_it_on_the_structures_mesh": [["Hf to 4 Hf and 1 N; N to 1 Hf (×2)", 0.0], ["Hf to 4 Hf and 1 N; N to 1 Hf", 0.63]], "structure_Å": "Hf1 0.00 0.00 2.04; C2 0.21 3.12 2.92; H3 -0.83 3.07 2.59; H4 0.63 4.11 2.62; H5 0.23 3.11 4.03; N6 0.99 2.01 2.36; C7 2.34 2.05 2.93; H8 2.31 2.05 4.04; H9 2.89 2.97 2.63; H10 2.92 1.17 2.61; N11 -0.89 -1.78 2.22; H12 -1.23 -2.48 2.88; Hf(s) 2.08 -1.08 -0.06; Hf(s) -1.07 -2.12 0.11; Hf(s) 1.03 2.06 -0.03; Hf(s) -2.12 1.03 -0.06; N(s) -0.02 -0.03 -0.02"}, "run_times": ["a search for a fragment's poses with the learned potential PET-MAD (92 atoms): 546 s on 16 vCPUs (Intel Xeon).", "relaxations with a learned potential, and not DFT (92 atoms): 18 s on one shared H100.", "rev-vdW-DF2 relaxation of a slab, 4 runs (80 to 92 atoms): 41 to 835 s each on 16 vCPUs (AMD EPYC, Intel Xeon).", "rev-vdW-DF2 single point on a slab, with a search for lower electronic states, 3 runs (80 to 92 atoms): 50 to 641 s each on 16 vCPUs (AMD EPYC, Intel Xeon).", "r²SCAN+rVV10 single point on a slab, with a search for lower electronic states, 2 runs (80 to 92 atoms): 185 to 260 s each on 16 vCPUs (AMD EPYC, Intel Xeon).", "optB88-vdW single point on a slab, with a search for lower electronic states, 2 runs (80 to 92 atoms): 68 to 356 s each on 16 vCPUs (AMD EPYC, Intel Xeon).", "RPBE single point on a slab, with a search for lower electronic states, 2 runs (80 to 92 atoms): 60 to 82 s each on 16 vCPUs (AMD EPYC, Intel Xeon).", "rev-vdW-DF2 force constants of an adsorbate by finite differences in the DFT code, 2 runs (92 atoms): 1,152 to 2,150 s each on 16 vCPUs (Intel Xeon)."]}